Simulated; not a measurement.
{"defect": "a vacancy of Si", "place": "1.0 Å into the Si from interface 1, Si(001) under Si₄O₅N₂", "stack": "Si₄O₅N₂ on Si(001)", "series": ["the Si vacancy in a stack of Si₄O₅N₂ on Si(001), by its depth at interface 1, Si(001) under Si₄O₅N₂"], "model": "The clean cell has 236 atoms and is 11.5 × 11.5 Å in the plane. It repeats 18 Å of Si and 11 Å of amorphous Si₄O₅N₂, with no vacuum. In the plane the Si has r²SCAN's lattice constant (a = 5.444 Å). The film is one small, fully bonded network of about 2.4 g/cm³, which stands in for the glass. The channel's atoms with one, two and three bonds to O or N number 4, 4 and 1 at interface 1, and 4, 5 and 3 at interface 2. The cell is one of 48 networks that were annealed by switching bonds under a model of springs, with six H atoms on chosen sorts of site. The learned potential PET-MAD relaxed the lowest, and r²SCAN chose among eight for a low energy, a clean gap, a small field in the channel and a usual density. The cell was aged until 47 anneals and pushes with PET-MAD proposed nothing that r²SCAN put 0.01 eV lower. r²SCAN then relaxed its atoms and its period. A real interface has many local structures, and this is only one.", "method": "Plane-wave PAW DFT in our DFT code, with waves that fade out about a cutoff of 510 eV and end at 561, the one k-point (¼, ¼, ¼) and 0.01 eV of Gaussian smearing. The meta-GGA r²SCAN and the screened hybrid HSE06 each relaxed all the atoms, at a fixed lattice. The learned potential PET-MAD, which knows no charge, relaxed 70 starts near this site and proposed 26 forms. Rough neutral single points, and then the relaxed states' orbitals, suggested which charges could be stable with the Fermi level between about -1.6 and 2.7 eV on HSE06's scale below. No charge past ±4 was tried, nor past ±2 in a cell that differs from the clean one only by an O atom or an added H. r²SCAN relaxed the likeliest forms, and some that were built by rule, with the charge +2, +1, 0, −1, −2, −3 or −4. In each charge that it held, it also relaxed any new form among the lowest two that another learned potential found from those forms and 32 or more distortions. That search had two rounds, whose starts and forms are counted together, repeats included. The second had more and other distortions, and handed up to twice as many forms to r²SCAN. HSE06 relaxed the lowest of them and further starts, with the charge +2, +1, 0, −1 or −2. Each charge's lowest state was then solved again, in every functional, with a free spin and a search for lower electronic states. A charge counts only if it stays at the defect. Its periodic images are removed by this study's own solution of Komsa and Pasquarello's model, with a Gaussian charge and a fitted dipole between layers of calculated permittivity, lined up at the far atoms. As a check, HSE06 relaxed each state again in a cell of twice the area, without that search. A layer's band edges are calculated apart, in the same functional on a k-mesh, and lined up by the potential at its inner atoms. They are the bulk material's, and lack a thin layer's confinement, though a monolayer's are those of the lone sheet. A crystal's have r²SCAN's shift from spin–orbit coupling, which nothing else has, and a glass's lie in the tails of its bands. No energy has vibrations or temperature.", "known_errors": "Against 10 measured levels of dangling bonds at Si and SiC under SiO₂, HSE06 was 0.58 eV off on average (28% of the gap). That failed our check, as it did no better between like cases than predicting no change. On Si its +1/0 levels were on average 0.31 eV too low (28%), and its 0/−1 levels 0.13 eV too high (12%). On SiC those of a C adatom over a second-layer C, which may not be the measured centre, were 2.01 eV too high (62%). Against 46 measured levels of main-group defects in bulk crystals, placed in the middle of such stacks' channels, HSE06 gave a value for 43, and was 0.13 eV off on average (7% of the gap). That missed our marks, but beat predicting no change between like cases. Against 24 measured levels of transition metals placed likewise, HSE06 was 0.18 eV off on average (13% of the gap). That passed our check. Against 9 measured levels in insulators, which are less surely assigned, HSE06 gave a value for 7, and was 0.54 eV off on average (8% of the insulator's calculated gap), mostly too low. That missed our marks, but beat predicting no change between like cases. Against 36 measured valence offsets at insulators, HSE06 was 0.73 eV off on average (36% of their size), mostly too low. That missed our marks, but beat predicting no change between like cases. HSE06's isotropic hyperfine couplings were a median of 22% from 9 measured ones. That missed our marks, but beat predicting no change between like cases. A 4×4 k-mesh moved r²SCAN's formation energies of seven defects by up to 0.03 eV (about 1%) in a stack on Si that is 12 Å wide, and a Si vacancy's by 0.18 eV (about 5%) in one of 11 Å. The search for forms had one round unless the method says two, and it can miss a lower one, above all in a glass. After one round, a harder search put some charge over 0.1 eV lower in r²SCAN in 18 of 70 random defects, by 0.55 eV on average (19% of those formation energies) and up to 1.3. After two, a third round did so in 8 of 50 others, by 0.47 eV on average (23% of those formation energies) and up to 1.0. A state with fewer than two unpaired electrons had our DFT code's light search for lower electronic states, and its standard one lowered none of 180 such states. In 139 defects, VASP's r²SCAN levels on the same structures differed by 0.02 eV on average (0.8% of the first layer's HSE06 gap).", "notes": ["In r²SCAN charge −1 lies 0.47 eV lower, by its relaxation alone, once the defect has moved to a site nearby, which isn't counted here.", "In r²SCAN charge −2 lies 0.80 eV lower, by its relaxation alone, once the defect has moved to a site nearby, which isn't counted here.", "In HSE06's charge +2 the defect's rebonding has left Si116 short of a bond, about 4 Å away and 1.1 Å into the Si from interface 1, Si(001) under Si₄O₅N₂. A carrier on such an atom counts as staying at the defect, but the place given and the model of the images don't follow it there. ", "A cell of twice the area moves HSE06's energy of charge −2 by -0.16 eV, so the values aren't converged to better than that.", "At a level outside the gap of Si, one of the two charges would in time give its carrier to those bands. It stays at the defect here, since this thin cell's gap is wider or its own atoms hold it."], "conventions": "Edges, levels and orbitals count from each functional's own valence edge of Si, where that layer comes nearest to the defect. A formation energy has the Fermi level there, and exchanges atoms with Si. A solid element has its r²SCAN structure, a dense k-mesh, and no spin unless it's Cr, Mn, Fe, Co or Ni. Atoms keep their numbers in the clean stack. The near atoms' places count from the defect's centre, with z across the layers. Each is at its periodic image nearest that, so a bond may cross the cell's edge. An IAO charge is an atom's charge in our DFT code's intrinsic atomic orbitals. A distortion includes any shift of whole layers against each other, which so small a cell can exaggerate.", "the_site_in_the_clean_stack_in_HSE06": {"atoms": [{"atom": "Si110", "bonds_angstrom": ["O 1.648", "Si 2.339", "Si 2.379", "Si 2.507"], "bond_angles_degrees": [102.0, 104.2, 105.6, 110.6, 111.3, 122.6], "iao_charge": 0.55}], "distances_between_its_neighbours_angstrom": [3.13, 3.35, 3.67, 3.83, 3.88, 3.89]}, "band_edges_eV": {"HSE06": {"Si": {"valence": 0.0, "conduction": 1.13}, "amorphous Si₄O₅N₂": {"valence": -2.5, "conduction": 3.51}}, "HISS": {"Si": {"valence": 0.0, "conduction": 1.41}, "amorphous Si₄O₅N₂": {"valence": -2.82, "conduction": 4.04}}, "TASK": {"Si": {"valence": 0.0, "conduction": 1.0}, "amorphous Si₄O₅N₂": {"valence": -2.38, "conduction": 4.25}}, "r²SCAN": {"Si": {"valence": 0.0, "conduction": 0.76}, "amorphous Si₄O₅N₂": {"valence": -2.1, "conduction": 2.94}}, "G₀W₀ from HSE06, in the bulk crystal, on HSE06's scale, with no like correction to the defect's levels": {"known_error": "G₀W₀'s edges aren't shown to be better than the hybrids'. It has no vertex terms or vibrations, its gap of Si is 1.41 eV, or 26% over the 1.12 measured at room temperature, and a start from r²SCAN made seven crystals' gaps 6 to 15% narrower.", "Si": {"valence": -0.55, "conduction": 0.86}}}, "lowest held charges as the Fermi level rises through the gap of Si": {"HSE06": ["+1", "0"], "HISS": ["+1", "0"], "TASK": ["+1", "0"], "r²SCAN": ["+1", "0"]}, "charge_transition_levels": [{"charges": "+2/+1", "eV": {"HSE06": -0.19, "HISS": -0.22, "TASK": -0.5, "r²SCAN": -0.28}, "against Si": {"under the valence edge": ["HSE06", "HISS", "TASK", "r²SCAN"]}, "in_HSE06": {"both_charges_can_be_the_lowest": true, "mass_weighted_distortion_angstrom_root_u": 7.2, "note": "The two charges differ in their bonds, so the distortion and any relaxation energy include that rebonding, which may have a barrier.", "from the edges of Si, eV": {"over_valence": -0.19, "under_conduction": 1.31}, "from the edges of amorphous Si₄O₅N₂, eV": {"over_valence": 2.31, "under_conduction": 3.69}, "at the fixed atoms of charge +2": {"vertical_level_eV": 0.32, "relaxation_energy_eV": 0.51}, "eV in a cell of twice the area": -0.08}}, {"charges": "+1/0", "eV": {"HSE06": 0.4, "HISS": 0.7, "TASK": 0.18, "r²SCAN": 0.17}, "against Si": {"in the gap": ["HSE06", "HISS", "TASK", "r²SCAN"]}, "in_HSE06": {"both_charges_can_be_the_lowest": true, "from the edges of Si, eV": {"over_valence": 0.4, "under_conduction": 0.73}, "from the edges of amorphous Si₄O₅N₂, eV": {"over_valence": 2.9, "under_conduction": 3.11}, "at the fixed atoms of charge +1": {"vertical_level_eV": 0.69, "relaxation_energy_eV": 0.29}, "at the fixed atoms of charge 0": {"vertical_level_eV": 0.09, "relaxation_energy_eV": 0.31}, "eV in a cell of twice the area": 0.43}}, {"charges": "0/−1", "eV": {"HSE06": 1.36, "HISS": 1.56, "TASK": 1.15, "r²SCAN": 1.06}, "against Si": {"over the conduction edge": ["HSE06", "HISS", "TASK", "r²SCAN"]}, "in_HSE06": {"both_charges_can_be_the_lowest": true, "mass_weighted_distortion_angstrom_root_u": 4.0, "note": "The two charges differ in their bonds, so the distortion and any relaxation energy include that rebonding, which may have a barrier.", "from the edges of Si, eV": {"over_valence": 1.36, "under_conduction": -0.23}, "from the edges of amorphous Si₄O₅N₂, eV": {"over_valence": 3.85, "under_conduction": 2.15}, "at the fixed atoms of charge −1": {"vertical_level_eV": 0.61, "relaxation_energy_eV": 0.74}, "eV in a cell of twice the area": 1.26}}, {"charges": "−1/−2", "eV": {"HSE06": 1.44, "HISS": 1.92, "TASK": 1.24, "r²SCAN": 1.18}, "against Si": {"over the conduction edge": ["HSE06", "HISS", "TASK", "r²SCAN"]}, "in_HSE06": {"both_charges_can_be_the_lowest": true, "note": "The two charges differ in their bonds, so the distortion and any relaxation energy include that rebonding, which may have a barrier.", "from the edges of Si, eV": {"over_valence": 1.44, "under_conduction": -0.31}, "from the edges of amorphous Si₄O₅N₂, eV": {"over_valence": 3.94, "under_conduction": 2.07}, "at the fixed atoms of charge −2": {"vertical_level_eV": 0.94, "relaxation_energy_eV": 0.5}, "eV in a cell of twice the area": 1.3}}], "U = E(q+1) + E(q−1) − 2E(q), in eV, by q": {"+1": {"HSE06": 0.59, "HISS": 0.92, "TASK": 0.68, "r²SCAN": 0.45}, "0": {"HSE06": 0.96, "HISS": 0.87, "TASK": 0.97, "r²SCAN": 0.89}, "−1": {"HSE06": 0.08, "HISS": 0.36, "TASK": 0.1, "r²SCAN": 0.12}}, "charge_states": [{"charge": "+2", "formation_energy_eV": {"HSE06": 2.88, "HISS": 3.01, "r²SCAN": 3.06}, "in_HSE06": {"net_spin_moment_mu_B": 0, "atoms": [{"atom": "O224", "bonds_angstrom": {"Si169": 1.654, "Si101": 1.67}, "bond_angles_degrees": [158.4], "iao_charge": -0.89, "iao_charge_in_the_clean_stack": -0.91}, {"atom": "Si101", "bonds_angstrom": {"O224": 1.67, "Si91": 2.501, "Si102": 2.51}, "bond_angles_degrees": [101.2, 110.4, 116.3], "iao_charge": 0.58, "iao_charge_in_the_clean_stack": -0.12}, {"atom": "Si102", "bonds_angstrom": {"Si95": 2.354, "Si94": 2.377, "Si111": 2.49, "Si101": 2.51}, "bond_angles_degrees": [91.3, 97.3, 101.9, 107.9, 116.2, 138.3], "iao_charge": -0.06, "iao_charge_in_the_clean_stack": -0.08}, {"atom": "Si109", "bonds_angstrom": {"O222": 1.611, "H119": 1.645, "Si100": 2.355, "Si105": 2.357}, "bond_angles_degrees": [95.2, 97.8, 98.1, 111.2, 116.9, 127.2], "iao_charge": 0.81, "iao_charge_in_the_clean_stack": 0.55}, {"atom": "Si92", "bonds_angstrom": {"Si100": 2.422, "Si83": 2.447, "Si89": 2.502}, "bond_angles_degrees": [93.0, 101.8, 112.2], "iao_charge": -0.09, "iao_charge_in_the_clean_stack": -0.02}, {"atom": "Si116", "bonds_angstrom": {"N131": 1.707, "N136": 1.712, "Si107": 2.322}, "bond_angles_degrees": [92.1, 116.8, 132.2], "iao_charge": 0.99, "iao_charge_in_the_clean_stack": 0.85}], "distances_across_the_defect_angstrom": {"O224–Si101": 1.67, "Si101–Si102": 2.51, "O224–Si102": 3.27, "Si101–Si109": 4.45, "Si102–Si109": 4.7, "O224–Si109": 4.81}, "new_bonds_angstrom": {"Si101–Si102": 2.51, "Si101–O224": 1.67, "Si109–H119": 1.64}, "broken_bonds_angstrom": {"Si92–Si101": 2.65, "Si101–Si116": 3.67}, "largest_move_of_a_host_atom_angstrom": {"within 5 Å": 1.41, "beyond": 0.35}, "included_correction_for_periodic_images_eV": 0.28, "near_atoms_angstrom": {"Si101": [-0.6, 0.84, -0.76], "O224": [-0.63, 1.2, 0.87], "Si102": [1.87, 0.67, -1.17], "Si169": [-0.05, 1.52, 2.38], "Si92": [-1.73, -1.14, -2.13], "O223": [1.57, 1.8, 2.26], "O206": [-0.45, 0.21, 3.34], "Si109": [0.04, -3.49, 0.04], "Si95": [2.0, -1.19, -2.62], "O231": [-2.19, -1.55, 2.43], "O222": [0.34, -3.27, 1.6], "Si91": [-1.62, 2.53, -2.29], "N131": [-3.55, 0.7, 1.38], "Si105": [1.98, -3.12, -1.26], "Si111": [3.91, -0.08, 0.05], "Si100": [-2.03, -3.29, -1.06], "Si83": [0.01, -1.19, -3.85], "Si116": [-4.13, 0.09, -0.11], "Si94": [2.1, 2.64, -2.48], "N136": [-4.11, -1.52, 0.46], "H119": [0.15, -5.13, 0.01], "Si89": [-3.58, -1.14, -3.82], "Si107": [5.62, 0.7, -1.45]}}, "change of HSE06's formation energy in a cell of twice the area, eV": -0.07, "higher_forms_without_the_electronic_search": {"HSE06": [{"eV_higher": 0.08, "net_spin_moment_mu_B": 0, "new_bonds_angstrom": {"Si101–O224": 1.71, "Si109–H119": 1.65}}], "r²SCAN": [{"eV_higher": 0.34, "net_spin_moment_mu_B": 0, "new_bonds_angstrom": {"Si92–Si116": 2.34, "Si101–N131": 1.77, "Si101–O224": 1.65, "Si109–H119": 1.66}, "broken_bonds_angstrom": {"Si91–Si101": 2.68, "Si92–Si101": 3.87, "Si116–N131": 2.81}}, {"eV_higher": 0.47, "net_spin_moment_mu_B": 0, "new_bonds_angstrom": {"Si102–O224": 1.73, "Si109–H119": 1.65}}, {"eV_higher": 0.65, "net_spin_moment_mu_B": 0, "new_bonds_angstrom": {"Si101–O224": 1.72, "Si102–O224": 1.72, "Si109–H119": 1.68}, "broken_bonds_angstrom": {"Si169–O224": 3.8}}]}}, {"charge": "+1", "formation_energy_eV": {"HSE06": 2.7, "HISS": 2.79, "r²SCAN": 2.78}, "in_HSE06": {"net_spin_moment_mu_B": 1, "atoms": [{"atom": "O224", "bonds_angstrom": {"Si169": 1.669, "Si101": 1.717}, "bond_angles_degrees": [166.8], "iao_charge": -0.88, "iao_charge_in_the_clean_stack": -0.91}, {"atom": "Si101", "bonds_angstrom": {"O224": 1.717, "Si116": 2.338, "Si91": 2.397, "Si92": 2.507}, "bond_angles_degrees": [88.1, 99.5, 107.4, 107.8, 115.4, 133.8], "iao_charge": 0.49, "iao_charge_in_the_clean_stack": -0.12}, {"atom": "Si102", "bonds_angstrom": {"Si95": 2.347, "Si111": 2.364, "Si94": 2.366}, "bond_angles_degrees": [96.4, 107.2, 124.6], "iao_charge": -0.06, "iao_charge_in_the_clean_stack": -0.08}, {"atom": "Si109", "bonds_angstrom": {"O222": 1.613, "H119": 1.654, "Si100": 2.355, "Si105": 2.358}, "bond_angles_degrees": [96.3, 96.6, 98.0, 111.0, 118.3, 126.2], "iao_charge": 0.8, "iao_charge_in_the_clean_stack": 0.55}], "distances_across_the_defect_angstrom": {"O224–Si101": 1.72, "O224–Si102": 3.44, "Si101–Si102": 3.8, "Si101–Si109": 4.64, "O224–Si109": 4.76, "Si102–Si109": 4.78}, "new_bonds_angstrom": {"Si101–O224": 1.72, "Si109–H119": 1.65}, "largest_move_of_a_host_atom_angstrom": {"within 5 Å": 0.98, "beyond": 0.33}, "hirshfeld_spins": {"Si102": 0.51}, "hyperfine_couplings_MHz": [{"atom": "Si102", "isotope": "Si-29", "isotropic": -219.5, "principal_values": [-349.0, -155.7, -153.8]}, {"atom": "Si86", "isotope": "Si-29", "isotropic": -27.2, "principal_values": [-38.4, -22.0, -21.3]}, {"atom": "Si84", "isotope": "Si-29", "isotropic": -22.3, "principal_values": [-32.9, -17.4, -16.6]}, {"atom": "O224", "isotope": "O-17", "isotropic": -22.1, "principal_values": [-26.6, -20.1, -19.5]}], "localised_orbitals": [{"eV": 0.69, "spin": "down", "filling": 0.0, "share_on_the_near_atoms": 0.58, "largest_shares": {"Si102": 0.33, "Si111": 0.05}}], "included_correction_for_periodic_images_eV": 0.07, "near_atoms_angstrom": {"O224": [-0.69, 1.19, 0.67], "Si101": [-1.58, 0.81, -0.75], "Si102": [2.2, 0.66, -1.13], "Si169": [-0.16, 1.52, 2.22], "Si92": [-1.64, -1.18, -2.28], "O223": [1.47, 1.82, 2.16], "O206": [-0.55, 0.21, 3.2], "Si109": [0.07, -3.47, 0.0], "Si95": [2.06, -1.16, -2.6], "O222": [0.34, -3.26, 1.57], "O231": [-2.3, -1.65, 2.47], "Si116": [-3.75, 0.26, -0.08], "Si91": [-1.73, 2.56, -2.37], "Si105": [2.03, -3.11, -1.26], "N131": [-3.54, 0.7, 1.59], "Si100": [-2.01, -3.26, -1.09], "Si111": [4.12, -0.08, 0.03], "Si94": [2.1, 2.63, -2.45], "H119": [0.13, -5.12, -0.03]}}, "change of HSE06's formation energy in a cell of twice the area, eV": 0.04, "higher_forms_without_the_electronic_search": {"HSE06": [{"eV_higher": 0.15, "net_spin_moment_mu_B": 1, "new_bonds_angstrom": {"Si100–H119": 1.6, "Si101–O224": 1.71, "Si109–Si112": 2.4, "Si109–H119": 1.67}, "broken_bonds_angstrom": {"Si100–Si109": 3.0, "Si112–H119": 3.29}}, {"eV_higher": 0.21, "net_spin_moment_mu_B": 1, "new_bonds_angstrom": {"Si101–Si102": 2.49, "Si101–O224": 1.67, "Si109–H119": 1.65}, "broken_bonds_angstrom": {"Si101–Si116": 3.43}}], "r²SCAN": [{"eV_higher": 0.19, "net_spin_moment_mu_B": 1, "new_bonds_angstrom": {"Si100–H119": 1.6, "Si101–O224": 1.71, "Si109–Si112": 2.41, "Si109–H119": 1.67}, "broken_bonds_angstrom": {"Si100–Si109": 3.02, "Si112–H119": 3.27}}, {"eV_higher": 0.3, "net_spin_moment_mu_B": 1, "new_bonds_angstrom": {"Si92–Si116": 2.34, "Si101–N131": 1.78, "Si101–O224": 1.66, "Si109–H119": 1.66}, "broken_bonds_angstrom": {"Si91–Si101": 2.66, "Si92–Si101": 3.87, "Si116–N131": 2.81}}, {"eV_higher": 0.45, "net_spin_moment_mu_B": 1, "new_bonds_angstrom": {"Si102–O224": 1.73, "Si109–H119": 1.65}}, {"eV_higher": 0.5, "net_spin_moment_mu_B": 1, "new_bonds_angstrom": {"Si101–O224": 1.7, "Si102–O224": 1.7, "Si109–H119": 1.67}, "broken_bonds_angstrom": {"Si169–O224": 3.45}}]}}, {"charge": "0", "formation_energy_eV": {"HSE06": 3.1, "HISS": 3.49, "r²SCAN": 2.95}, "in_HSE06": {"net_spin_moment_mu_B": 0, "atoms": [{"atom": "O224", "bonds_angstrom": {"Si169": 1.643, "Si101": 1.722}, "bond_angles_degrees": [173.1], "iao_charge": -0.89, "iao_charge_in_the_clean_stack": -0.91}, {"atom": "Si101", "bonds_angstrom": {"O224": 1.722, "Si116": 2.364, "Si91": 2.402, "Si92": 2.513}, "bond_angles_degrees": [86.6, 97.9, 102.7, 104.5, 115.5, 141.0], "iao_charge": 0.48, "iao_charge_in_the_clean_stack": -0.12}, {"atom": "Si102", "bonds_angstrom": {"Si95": 2.353, "Si94": 2.389, "Si111": 2.407}, "bond_angles_degrees": [90.7, 100.8, 112.0], "iao_charge": -0.28, "iao_charge_in_the_clean_stack": -0.08}, {"atom": "Si109", "bonds_angstrom": {"O222": 1.618, "H119": 1.667, "Si105": 2.356, "Si100": 2.357}, "bond_angles_degrees": [96.3, 96.5, 97.5, 111.9, 118.4, 125.5], "iao_charge": 0.79, "iao_charge_in_the_clean_stack": 0.55}], "distances_across_the_defect_angstrom": {"O224–Si101": 1.72, "O224–Si102": 3.25, "Si101–Si102": 3.4, "Si102–Si109": 4.55, "Si101–Si109": 4.57, "O224–Si109": 4.84}, "new_bonds_angstrom": {"Si101–O224": 1.72, "Si109–H119": 1.67}, "largest_move_of_a_host_atom_angstrom": {"within 5 Å": 0.97, "beyond": 0.33}, "localised_orbitals": [{"eV": 0.1, "spin": "both", "filling": 1.0, "share_on_the_near_atoms": 0.59, "largest_shares": {"Si102": 0.3, "Si101": 0.05, "Si111": 0.05}}], "included_correction_for_periodic_images_eV": 0.0, "near_atoms_angstrom": {"O224": [-0.74, 1.24, 0.76], "Si101": [-1.46, 0.78, -0.73], "Si102": [1.92, 0.59, -0.99], "Si169": [-0.16, 1.54, 2.27], "Si92": [-1.62, -1.18, -2.3], "O223": [1.48, 1.84, 2.22], "O206": [-0.54, 0.23, 3.25], "Si109": [0.09, -3.46, -0.02], "Si95": [2.1, -1.14, -2.58], "O222": [0.35, -3.25, 1.57], "Si116": [-3.68, 0.27, -0.1], "O231": [-2.29, -1.63, 2.48], "Si91": [-1.69, 2.53, -2.36], "Si105": [2.06, -3.12, -1.27], "N131": [-3.54, 0.7, 1.59], "Si100": [-1.98, -3.26, -1.11], "Si111": [4.03, -0.04, -0.02], "Si94": [2.13, 2.51, -2.4], "H119": [0.16, -5.12, -0.03]}}, "change of HSE06's formation energy in a cell of twice the area, eV": 0.08, "higher_forms_without_the_electronic_search": {"r²SCAN": [{"eV_higher": 0.33, "net_spin_moment_mu_B": 0, "new_bonds_angstrom": {"Si92–Si116": 2.6, "Si101–Si102": 2.45, "Si101–O224": 1.68, "Si109–H119": 1.68}, "broken_bonds_angstrom": {"Si101–Si116": 3.44}}, {"eV_higher": 0.37, "net_spin_moment_mu_B": 0, "new_bonds_angstrom": {"Si92–Si116": 2.34, "Si101–N131": 1.78, "Si101–O224": 1.65, "Si109–H119": 1.67}, "broken_bonds_angstrom": {"Si91–Si101": 2.65, "Si92–Si101": 3.85, "Si116–N131": 2.81}}, {"eV_higher": 0.49, "net_spin_moment_mu_B": 0, "new_bonds_angstrom": {"Si102–O224": 1.73, "Si109–H119": 1.67}}, {"eV_higher": 0.85, "net_spin_moment_mu_B": 0, "new_bonds_angstrom": {"Si101–O224": 1.7, "Si102–O224": 1.7, "Si109–H119": 1.5}, "broken_bonds_angstrom": {"Si112–H119": 2.61, "Si169–O224": 3.47}}, {"eV_higher": 1.89, "net_spin_moment_mu_B": 0, "new_bonds_angstrom": {"Si101–O224": 1.69, "Si109–H119": 1.62}, "broken_bonds_angstrom": {"N129–Si169": 3.25}}]}}, {"charge": "−1", "formation_energy_eV": {"HSE06": 4.45, "HISS": 5.05, "r²SCAN": 4.01}, "in_HSE06": {"net_spin_moment_mu_B": 1, "atoms": [{"atom": "O224", "bonds_angstrom": {"Si169": 1.638, "Si101": 1.724}, "bond_angles_degrees": [173.3], "iao_charge": -0.89, "iao_charge_in_the_clean_stack": -0.91}, {"atom": "Si101", "bonds_angstrom": {"O224": 1.724, "Si116": 2.364, "Si91": 2.409, "Si92": 2.511}, "bond_angles_degrees": [86.3, 97.9, 102.2, 103.1, 114.7, 142.8], "iao_charge": 0.48, "iao_charge_in_the_clean_stack": -0.12}, {"atom": "Si102", "bonds_angstrom": {"Si95": 2.352, "Si94": 2.384, "Si111": 2.409}, "bond_angles_degrees": [90.4, 101.4, 112.4], "iao_charge": -0.27, "iao_charge_in_the_clean_stack": -0.08}, {"atom": "Si109", "bonds_angstrom": {"O222": 1.642, "Si105": 2.362, "Si100": 2.37}, "bond_angles_degrees": [107.2, 113.0, 123.1], "iao_charge": 0.51, "iao_charge_in_the_clean_stack": 0.55}], "distances_across_the_defect_angstrom": {"O224–Si101": 1.72, "O224–Si102": 3.26, "Si101–Si102": 3.38, "Si101–Si109": 3.87, "Si102–Si109": 3.99, "O224–Si109": 4.1}, "new_bonds_angstrom": {"Si101–O224": 1.72}, "largest_move_of_a_host_atom_angstrom": {"within 5 Å": 0.79, "beyond": 0.32}, "hirshfeld_spins": {"Si109": 0.48}, "hyperfine_couplings_MHz": [{"atom": "Si109", "isotope": "Si-29", "isotropic": -391.7, "principal_values": [-506.8, -335.7, -332.7]}, {"atom": "Si102", "isotope": "Si-29", "isotropic": -115.9, "principal_values": [-127.2, -110.9, -109.5]}, {"atom": "Si100", "isotope": "Si-29", "isotropic": -60.5, "principal_values": [-71.1, -56.4, -53.9]}, {"atom": "O222", "isotope": "O-17", "isotropic": -26.8, "principal_values": [-41.5, -19.9, -19.0]}], "localised_orbitals": [{"eV": 0.19, "spin": "up", "filling": 1.0, "share_on_the_near_atoms": 0.6, "largest_shares": {"Si109": 0.17, "Si102": 0.11, "Si92": 0.06, "Si101": 0.05}}, {"eV": 0.45, "spin": "down", "filling": 1.0, "share_on_the_near_atoms": 0.63, "largest_shares": {"Si102": 0.29, "Si101": 0.06, "Si92": 0.05, "Si111": 0.05}}, {"eV": 0.69, "spin": "up", "filling": 1.0, "share_on_the_near_atoms": 0.66, "largest_shares": {"Si102": 0.21, "Si109": 0.21, "Si94": 0.05, "Si100": 0.04}}, {"eV": 1.85, "spin": "down", "filling": 0.0, "share_on_the_near_atoms": 0.37, "largest_shares": {"Si109": 0.1, "Si101": 0.05, "Si92": 0.05, "Si102": 0.04}}], "included_correction_for_periodic_images_eV": 0.06, "near_atoms_angstrom": {"O224": [-0.73, 1.22, 0.76], "Si101": [-1.43, 0.74, -0.74], "Si102": [1.94, 0.61, -1.01], "Si169": [-0.15, 1.53, 2.26], "Si109": [0.06, -2.74, 0.07], "Si92": [-1.64, -1.2, -2.32], "O223": [1.48, 1.82, 2.23], "O206": [-0.53, 0.21, 3.25], "Si95": [2.12, -1.13, -2.59], "Si116": [-3.66, 0.26, -0.11], "O222": [0.4, -3.3, 1.58], "O231": [-2.3, -1.64, 2.49], "Si91": [-1.69, 2.51, -2.35], "Si105": [1.99, -3.07, -1.25], "N131": [-3.54, 0.7, 1.59], "Si100": [-1.95, -3.27, -1.08], "Si111": [4.04, -0.04, -0.03], "Si94": [2.14, 2.53, -2.4]}}, "change of HSE06's formation energy in a cell of twice the area, eV": -0.02}, {"charge": "−2", "formation_energy_eV": {"HSE06": 5.89, "HISS": 6.98, "r²SCAN": 5.19}, "in_HSE06": {"net_spin_moment_mu_B": 0, "atoms": [{"atom": "O224", "bonds_angstrom": {"Si169": 1.609, "Si101": 1.749}, "bond_angles_degrees": [161.6], "iao_charge": -0.91, "iao_charge_in_the_clean_stack": -0.91}, {"atom": "Si101", "bonds_angstrom": {"O224": 1.749, "Si116": 2.396, "Si92": 2.545}, "bond_angles_degrees": [81.5, 99.7, 172.7], "iao_charge": 0.43, "iao_charge_in_the_clean_stack": -0.12}, {"atom": "Si102", "bonds_angstrom": {"Si95": 2.362, "Si94": 2.371, "Si111": 2.434}, "bond_angles_degrees": [91.2, 101.9, 113.7], "iao_charge": -0.26, "iao_charge_in_the_clean_stack": -0.08}, {"atom": "Si109", "bonds_angstrom": {"O222": 1.687, "Si100": 2.386, "Si105": 2.457}, "bond_angles_degrees": [98.5, 105.2, 117.3], "iao_charge": 0.43, "iao_charge_in_the_clean_stack": 0.55}, {"atom": "Si91", "bonds_angstrom": {"Si103": 2.374, "Si82": 2.392, "Si88": 2.452}, "bond_angles_degrees": [96.2, 101.2, 104.7], "iao_charge": -0.08, "iao_charge_in_the_clean_stack": 0.01}], "distances_across_the_defect_angstrom": {"O224–Si101": 1.75, "Si101–Si109": 2.88, "Si101–Si102": 3.16, "O224–Si102": 3.28, "O224–Si109": 3.66, "Si102–Si109": 3.88}, "new_bonds_angstrom": {"Si101–O224": 1.75}, "broken_bonds_angstrom": {"Si91–Si101": 2.66}, "largest_move_of_a_host_atom_angstrom": {"within 5 Å": 1.13, "beyond": 0.27}, "localised_orbitals": [{"eV": 0.55, "spin": "both", "filling": 1.0, "share_on_the_near_atoms": 0.59, "largest_shares": {"Si92": 0.21, "Si101": 0.11, "Si109": 0.06, "Si83": 0.05}}, {"eV": 1.02, "spin": "both", "filling": 1.0, "share_on_the_near_atoms": 0.65, "largest_shares": {"Si102": 0.25, "Si109": 0.1, "Si91": 0.05, "Si101": 0.05}}], "included_correction_for_periodic_images_eV": 0.24, "near_atoms_angstrom": {"Si101": [-1.1, 0.28, -0.53], "O224": [-0.61, 1.18, 0.88], "Si102": [1.99, 0.65, -1.04], "Si109": [-0.17, -2.37, 0.1], "Si169": [-0.09, 1.53, 2.36], "Si92": [-1.72, -1.29, -2.44], "O223": [1.55, 1.82, 2.35], "O206": [-0.5, 0.23, 3.38], "Si116": [-3.46, 0.14, -0.13], "O222": [0.24, -3.11, 1.56], "Si95": [2.09, -1.1, -2.62], "Si91": [-1.63, 2.28, -2.21], "Si105": [1.84, -2.95, -1.18], "O231": [-2.3, -1.62, 2.54], "N131": [-3.51, 0.67, 1.56], "Si100": [-1.99, -3.31, -1.13], "Si111": [4.11, -0.04, -0.06], "Si94": [2.15, 2.57, -2.42], "Si82": [0.17, 2.56, -3.75], "Si103": [-1.84, 4.38, -1.14], "Si88": [-3.57, 2.54, -3.69]}}, "change of HSE06's formation energy in a cell of twice the area, eV": -0.16}], "charges_tried_and_not_held": {"r²SCAN": {"−3": "an electron lay in the stack's own empty states, wholly or in part", "−4": "an electron lay in the stack's own empty states, wholly or in part"}}, "agreement_of_the_functionals": {"formation_energies_of_one_sign": "5 of 5"}, "run_times": ["r²SCAN relaxation in our DFT code, 56 runs (235 to 236 atoms): 60 to 1,335 s each on 16 vCPUs (AMD EPYC, AMD EPYC 9755, Intel Xeon).", "search of the defect's forms with the learned potential PET-MAD, 2 runs (235 atoms): 344 to 384 s each on 16 vCPUs (AMD EPYC, Intel Xeon).", "r²SCAN single point with a search for lower states in our DFT code, 8 runs (235 to 236 atoms): 93 to 1,164 s each on 16 vCPUs (AMD EPYC, Intel Xeon).", "r²SCAN rough single points on the proposed forms in our DFT code, 7 runs (235 atoms): 39 to 151 s each on 16 vCPUs (AMD EPYC, Intel Xeon).", "relaxations with a learned potential, and not DFT, 10 runs (235 atoms): 6 to 20 s each on one shared H100.", "r²SCAN relaxation in our DFT code, 2 runs (235 to 236 atoms): 11 to 20 s each on one H100.", "HSE06 relaxation in our DFT code (236 atoms): 245 s on 16 vCPUs (AMD EPYC).", "HSE06 single point with a search for lower states in our DFT code (236 atoms): 29 s on one H200.", "HSE06 relaxation in our DFT code, 14 runs (235 to 471 atoms): 15 to 59 s each on one H100.", "HSE06 single point with a search for lower states in our DFT code, 10 runs (235 atoms): 29 to 43 s each on one H100.", "HISS single point with a search for lower states in our DFT code, 5 runs (235 atoms): 44 to 73 s each on one H100.", "HISS single point with a search for lower states in our DFT code (236 atoms): 48 s on one H200.", "TASK single point with a search for lower states in our DFT code, 5 runs (235 atoms): 12 to 20 s each on one H100.", "TASK single point with a search for lower states in our DFT code (236 atoms): 90 s on 16 vCPUs (AMD EPYC).", "HSE06 relaxation in our DFT code (472 atoms): 36 s on one H200."]}